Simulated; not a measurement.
{"formula": "TiTa2Ir9", "space_group": "P4/mmm", "property": "orbital make-up of the electronic states", "method": {"name": "r²SCAN, with Löwdin's projections of the states", "program": "our DFT code", "known_error": "In our tests on 61 crystals, our DFT code and VASP agreed within 0.05 eV on a centre and 1 point on a share nine times in ten, but another choice of orbitals often changes a share by 10 to 60% of itself, and typically moves a centre by 0.1 eV, or by 0.3 for an early metal's d and 0.7 for a metal's p."}, "notes": ["Our DFT code projects the states on free atoms' orbitals, made orthogonal by Löwdin's method, and our own script averages over energy, so counts and shares are approximate.", "A shell's centre is the mean energy of the middle 80% of its filled states, over all its element's atoms, and its marks are the means around their 10% and 90% points. Its count includes its share of the bonds, so a formally empty shell has one too.", "Energies are from the Fermi level, and states are counted down to −12 eV, or −17 for Ti 3d and Ta 5d. A shell may have gaps between its marks, so its centre is a mean and needn't be a level. Weight in a distant band can pull a mark far out, and the centre too.", "Densities of states are of both spins, and are converged to about 5%, except beside narrow peaks and in dips. Those at the Fermi level are averaged over about 0.1 eV, so beside a steep edge they take in its tail.", "The rest of the states lies in shells that aren't named, such as most elements' outer s, or in no orbital, as between the atoms. Most metals' empty p shells aren't projected on, so their neighbours' counts and shares take in part of that weight.", "These states are calculated without spin–orbit coupling, which would split Ir 5d and Ta 5d."], "values": {"filled_shells": {"Ti 3d": {"electrons_per_atom": 2.8, "centre_eV": -2.69, "lower_mark_eV": -5.8, "upper_mark_eV": -0.7}, "Ta 5d": {"electrons_per_atom": 3.9, "centre_eV": -3.79, "lower_mark_eV": -6.6, "upper_mark_eV": -1.1}, "Ir 5d": {"electrons_per_atom": 7.9, "centre_eV": -3.49, "lower_mark_eV": -6.1, "upper_mark_eV": -1.0}}, "states_at_the_fermi_level_per_eV_per_atom": 0.41, "mean_states_per_eV_per_atom_in_ranges_from_the_fermi_level": {"−1.5 to 0 eV": 0.91, "−0.3 to 0 eV": 0.51, "0 to 0.3 eV": 0.32, "0 to 1.5 eV": 0.38}, "shares_at_the_fermi_level_percent": {"Ir 5d": 78, "Ta 5d": 6, "Ti 3d": 4, "the rest": 12}, "states_at_the_fermi_level_per_eV_per_atom_of_its_element": {"Ti 3d": 0.19, "Ta 5d": 0.15, "Ir 5d": 0.42}}, "structure": {"cell": {"a": 3.884, "c": 11.641}, "sites": [["Ti", "1a", 0, 0, 0], ["Ta", "2g", 0, 0, 0.3303], ["Ir", "1c", 0.5, 0.5, 0], ["Ir", "2e", 0, 0.5, 0.5], ["Ir", "2h", 0.5, 0.5, 0.3331], ["Ir", "4i", 0, 0.5, 0.1654]], "relaxed_in": "r²SCAN", "starting_structure": "a calculated one from the Alexandria database"}, "ground_state": {"method": "r²SCAN", "program": "our DFT code", "energy_above_hull_meV_per_atom": 0, "magnetic_order": "none"}, "notes_on_the_results": {"notes": ["Within 1.5 eV of the Fermi level the density of states, per eV and atom and averaged over about 0.1 eV, is highest (1.33) at −1.40 eV. Within 1.5 eV of the Fermi level it is lowest (0.29) at +0.45 eV."]}, "run_times": {"this_property": ["Our DFT code, r²SCAN single point with density of states (12 atoms, 243 k-points, 1,734-point k-mesh for the density of states): 23 s on 16 vCPUs (AMD EPYC)."]}}